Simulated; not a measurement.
{"formula": "K2Fe(PO4)2", "space_group": "P-3", "property": "band gap", "method": {"name": "HSE06, without phonons or spin–orbit coupling", "program": "dft", "known_error": "In our tests on 44 magnetic insulators of 3d metals, HSE06 missed the measured gap, mostly an edge of absorption, by 0.7 eV on average, and was usually too wide."}, "notes": ["Whether the gap is direct is judged in the zone of the magnetic cell, which is twice as large as the crystal's primitive cell and folds its bands.", "HSE06 can hold up moments and open a false gap in a compound that is really a metal, as many with one d electron or a mixed valence are.", "The remaining notes are on the crystal's structure and ground state.", "r²SCAN+U can choose the wrong magnetic order, or give one to a crystal that really has none."], "caution": "The crystal's structure or ground state is in some doubt; see the notes after the results.", "values": {"band_gap_eV": 0.5, "gap_type": "direct", "least_direct_gap_eV": 0.5, "sizes_of_the_largest_moments_within_atomic_spheres_μB": {"Fe": 3.89, "O": 0.11}}, "structure": {"cell": {"a": 5.022, "c": 8.898}, "sites": [["K", "2d", "1/3", "2/3", 0.3467], ["Fe", "1a", 0, 0, 0], ["P", "2d", "1/3", "2/3", 0.8189], ["O", "2d", "1/3", "2/3", 0.6467], ["O", "6g", 0.0734, 0.3498, 0.8702]], "relaxed_in": "r²SCAN+U (U = 2.5 eV on Fe)", "starting_structure": "a calculated one, made by putting other elements into a structure from the Materials Project or the Crystallography Open Database and relaxing it with the learned potential PET-OMat"}, "ground_state": {"method": "r²SCAN+U", "program": "dft", "energy_above_hull_meV_per_atom": 82, "band_gap_eV": 0.13, "magnetic_order": "antiferromagnetic", "kind_of_order_is_decided_in_this_method": false}, "notes_on_the_results": {"notes": ["The remaining notes are on the crystal's structure and ground state.", "In its magnetic order, a distortion strains the crystal by up to 0.9% and shifts atoms by up to 0.07 Å, which is averaged out in the structure that is given."]}, "run_times": {"this_property": ["HSE06 single point with band energies, 3 runs (26 atoms, 16 k-points, spin-polarised): from 74 s (bands at 7 k-points) to 1.7 min (bands at 5 k-points) on 16 vCPUs (Intel Xeon), summing to 4.3 min.", "PBEsol+U single point, 2 runs (26 atoms, 12 k-points, spin-polarised): 39 to 40 s each on 4 vCPUs (Intel Xeon).", "PBEsol+U search for the lowest filling of the orbitals (26 atoms, 12 k-points, spin-polarised, light settings): 38 s on 4 vCPUs (Intel Xeon).", "Together these used 77 vCPU-minutes."]}}